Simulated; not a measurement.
{"formula": "Lu2Ge2O7", "space_group": "C2/m", "property": "refractive index and optical absorption", "method": {"name": "r²SCAN by independent particles, moved to HSE06's gap, without excitons, local fields, phonons or spin–orbit coupling", "program": "dft", "known_error": "In our tests on 54 crystals with direct gaps over 1.2 eV, it missed the refractive index measured below the gap by 3% on average, while Abbe numbers were about a quarter too high, and absorption near the edge was often only half the measured."}, "notes": ["r²SCAN puts lutetium's filled 4f level too high, so it may form the valence top here or mix into it, where a real crystal's doesn't.", "The remaining notes are on the crystal's structure and ground state.", "The gap in r²SCAN is typically 20 to 30% too narrow, by our tests."], "caution": "Some of these results are doubtful; see the notes after them.", "structure": {"cell": {"a": 6.862, "b": 8.99, "c": 4.953, "beta": 102.37}, "sites": [["Lu", "4g", 0, 0.3071, 0], ["Ge", "4i", 0.231, 0, 0.4084], ["O", "2c", 0, 0, 0.5], ["O", "4i", 0.4023, 0, 0.7252], ["O", "8j", 0.2398, 0.1606, 0.211]], "relaxed_in": "r²SCAN", "starting_structure": "a calculated one from the Alexandria database"}, "values": {"refractive_index_at_long_wavelengths": 1.78, "electronic_permittivity": 3.18, "refractive_index_at_589_nm": 1.8, "refractive_index_at_589_nm_by_polarisation": {"at 6° from c": 1.79, "along b": 1.81, "nearly perpendicular to the bc plane": 1.82}, "birefringence_at_long_wavelengths": 0.03, "birefringence_at_589_nm": 0.032, "abbe_number": 55, "onset_of_direct_absorption_at_1_per_μm_eV": 5.82, "onset_above_band_gap_eV": 0.07, "onset_of_direct_absorption_at_10_per_μm_eV": 6.82, "direct_absorption_at_589_nm_per_μm": 0, "efficiency_of_an_ideal_solar_cell_0.5_μm_thick_by_direct_absorption_percent": 0.0}, "ground_state": {"method": "r²SCAN", "program": "dft", "energy_above_hull_meV_per_atom": 28, "magnetic_order": "none"}, "notes_on_the_results": {"notes": ["Every transition is moved up by 1.24 eV, which makes the least direct gap 5.75 eV, as in HSE06. That is also its band gap.", "The transition across r²SCAN's least direct gap, at Γ, is allowed: its Kane energy 2|p|²/m is 1.63 eV, as a mean over polarisations.", "Some polarisation reaches 1 per μm at 5.76 eV, and at 6.16 eV all of them do, a spread of 0.40 eV. The first polarisation lies at 37° from a and the last at 42° from c, 82° apart.", "Up to 13 eV, the mean ε₂, smoothed, has peaks of 4.1 at 9.4 eV and 4.2 at 11.5 eV.", "Spin–orbit coupling, which is left out, narrows the band gap by 0.09 eV, and may move the onsets by as much.", "The onsets share the error of HSE06's gap. In our tests on crystals other than halides to which it gave 4 to 6 eV, HSE06 missed 14 measured band gaps by 0.4 eV on average, nearly always too narrow, and 28 edges of absorption by as much, either way.", "The remaining notes are on the crystal's structure and ground state.", "The crystal lies 28 meV per atom above another structure of this formula, one built by analogy with a form of Ho₂Ge₂O₇, in space group Fd-3m.", "Another structure of this formula, a measured one (COD 1563634) in space group P4_12_12, lies 9 meV per atom below the crystal."]}, "run_times": {"this_property": ["HSE06 single point with band energies (11 atoms, 36 k-points, bands at 2 k-points): 9 s on 16 vCPUs (AMD EPYC).", "r²SCAN single point with independent-particle optics, 2 runs (11 atoms, 120 k-points): 16 s (1 k-point for the optics, 32 empty bands) and 3.6 min (43 empty bands) on 4 vCPUs (AMD EPYC).", "Together these used 18 vCPU-minutes."]}}